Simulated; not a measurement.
{"formula": "CuAsF6", "space_group": "P-31c", "property": "spin–orbit splittings at the band edges", "method": {"name": "r²SCAN with spin–orbit coupling", "program": "dft", "known_error": "In our tests on 11 semiconductors with no atom heavier than tellurium, r²SCAN's split-off energies were typically 5% under the measured ones (in Carrier and Wei, arXiv:cond-mat/0403409), while its gaps are usually too narrow, and its spin splittings have had only one test against measurement (Sakano et al., arXiv:1205.3005)."}, "notes": ["The bands, and so the gap, were made self-consistent with spin–orbit coupling, with no atom moved.", "The crystal has an inversion, which with time reversal keeps every level twofold, so no band's spins are split.", "The remaining notes are on the crystal's structure and ground state.", "r²SCAN puts Cu's and Ag's filled d levels too high, so such a compound's gap is typically 1 to 2 eV too narrow, and can close."], "structure": {"cell": {"a": 4.984, "c": 9.386}, "sites": [["Cu", "2c", "1/3", "2/3", 0.25], ["As", "2b", 0, 0, 0], ["F", "12i", 0.0217, 0.2992, 0.1092]], "relaxed_in": "r²SCAN", "starting_structure": "a calculated one from the Alexandria database"}, "values": {"r²SCAN_gap_without_the_coupling_eV": 0.15, "r²SCAN_gap_with_the_coupling_eV": 0.13, "valence_top_at": "Γ", "conduction_bottom_at": "Γ", "valence_spin_splitting_meV": 0, "valence_spin_splitting_coefficient_α_eV_Å": 0, "conduction_spin_splitting_meV": 0, "conduction_spin_splitting_coefficient_α_eV_Å": 0}, "ground_state": {"method": "r²SCAN", "program": "dft", "energy_above_hull_meV_per_atom": 96, "magnetic_order": "none"}, "notes_on_the_results": {"notes": ["Without the coupling, neither edge is a threefold level that lies clear of the other bands, so no split-off energy is given."]}, "run_times": {"this_property": ["r²SCAN+SOC single point with band energies (16 atoms, 75 k-points, with a search for the band edges over many further k-points): 10 s on 16 vCPUs (AMD EPYC)."]}}